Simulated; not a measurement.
{"formula": "TaVAl", "space_group": "Amm2", "property": "electric field gradients and quadrupole couplings", "method": {"name": "r²SCAN", "program": "dft", "known_error": "In our tests on 74 crystals, none a known magnet or with a U, 83 quadrupole couplings lay typically 10% from the measured ones, but small ones can be far off, and in four salts with nearly degenerate d orbitals Fe's Mössbauer splittings were mostly 1.6 to 3 times too large."}, "notes": ["The gradients are for atoms at rest. Vzz is the tensor's principal value of largest size. A coupling is the size of eQVzz/h, for the isotope's tabulated quadrupole moment Q (Stone, IAEA, INDC(NDS)-0833, 2021). A site's number counts its element's sites in the structure's order.", "Spin–orbit coupling is left out, which can move the gradients at and beside Ta. In our tests it moved some heavy elements' by next to nothing, and Bi's in Bi₂Se₃ by over half.", "The gradients are those of the magnetic state, whose order, uneven filling of the orbitals or slight distortion can give a site a gradient or an asymmetry that the structure's symmetry forbids. Where it makes a site's atoms differ, the largest is given. An NQR line leaves out the hyperfine field of that order, which would split it."], "caution": "Some of these results are doubtful; see the notes after them.", "values": {"sites": {"Ta1": {"Vzz_1e21_V_per_m2": -9.05, "asymmetry": 0.4, "isotope": "181Ta", "quadrupole_coupling_size_MHz": 693, "highest_NQR_line_MHz": 146}, "Ta2": {"Vzz_1e21_V_per_m2": 15.4, "asymmetry": 0.3, "isotope": "181Ta", "quadrupole_coupling_size_MHz": 1179, "highest_NQR_line_MHz": 250}, "V1": {"Vzz_1e21_V_per_m2": -2.77, "asymmetry": 0.16, "isotope": "51V", "quadrupole_coupling_size_MHz": 3.48, "highest_NQR_line_MHz": 0.744}, "V2": {"Vzz_1e21_V_per_m2": 1.28, "asymmetry": 0.85, "isotope": "51V", "quadrupole_coupling_size_MHz": 1.61, "highest_NQR_line_MHz": 0.319}, "V3": {"Vzz_1e21_V_per_m2": -2.28, "asymmetry": 0.18, "isotope": "51V", "quadrupole_coupling_size_MHz": 2.87, "highest_NQR_line_MHz": 0.613}, "Al1": {"Vzz_1e21_V_per_m2": -1.62, "asymmetry": 0.11, "Vzz_axis": "towards a neighbouring V", "isotope": "27Al", "quadrupole_coupling_size_MHz": 5.76, "highest_NQR_line_MHz": 1.72}, "Al2": {"Vzz_1e21_V_per_m2": -2.5, "asymmetry": 0.04, "Vzz_axis": "towards a neighbouring V", "isotope": "27Al", "quadrupole_coupling_size_MHz": 8.85, "highest_NQR_line_MHz": 2.65}}}, "structure": {"cell": {"a": 8.363, "b": 5.039, "c": 8.748}, "sites": [["Ta", "4c", 0.1875, 0, 0], ["Ta", "4c", 0.3096, 0, 0.332], ["V", "2a", 0, 0, 0.4942], ["V", "2b", 0.5, 0, 0.8378], ["V", "4d", 0, 0.2375, 0.2573], ["Al", "4c", 0.2461, 0, 0.6707], ["Al", "4e", 0.5, 0.2447, 0.0828]], "relaxed_in": "r²SCAN", "starting_structure": "a guess, made by putting other elements into another crystal's structure, and relaxing or resizing it with learned potentials"}, "ground_state": {"method": "r²SCAN", "program": "dft", "energy_above_hull_meV_per_atom": 61, "magnetic_order": "antiferromagnetic"}, "notes_on_the_results": {"notes": ["By Löwdin's projections, Al1's p orbital along the axis of Vzz holds 0.90 electrons, and the two across it 0.86 each on average; Al2's p orbital along the axis of Vzz holds 0.93 electrons, and the two across it 0.81 each on average. These counts move charge from anions to cations, so they compare only between sites with like neighbours, and to about 0.03 electron. In our tests an imbalance of under 0.2 electron followed the gradient poorly.", "At Ta1, Ta2, V1, V2 and V3, a coarser mesh of k-points may change the gradient by up to a quarter, or by 0.04 × 10²¹ V/m² where it is small.", "Where the asymmetry is near 1, Vzz's sign and axis say little.", "The remaining notes are on the crystal's structure and ground state.", "Only some starts reach its moments, and DFT often gives such a metal moments that the real one lacks, so this one's may not be real."]}, "run_times": {"this_property": ["r²SCAN single point with electric field gradients, 2 runs (24 atoms, spin-polarised): 1.7 min (240 k-points) and 2.8 min (540 k-points) on 16 vCPUs (Intel Xeon).", "r²SCAN single point (24 atoms, 240 k-points, spin-polarised): 1.7 min on 16 vCPUs (AMD EPYC).", "Together these used 99 vCPU-minutes."]}}